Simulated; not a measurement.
{"formula": "Sc6RhGa5", "space_group": "Cmmm", "property": "Bader charges", "method": {"name": "r²SCAN, with Bader's analysis of the density", "program": "our DFT code", "known_error": "In our tests on over 100 crystals, our DFT code's and VASP's mean charges of an element differed by 0.01 e in the median, and by about 0.3 e at most, in perchlorates, where our DFT code's match a calculation with all the electrons."}, "notes": ["A Bader charge is not an oxidation state: in a salt it's usually smaller, and in an alloy it also counts how the atoms share the space.", "Our own script averages the atoms' charges, and gives any maximum of the density on a bond between two like atoms of a non-metal or metalloid to those atoms.", "Electrons between the atoms, as in an electride, count as an atom's unless the density has a maximum there."], "values": {"mean_charges_e": {"Sc": 1.44, "Rh": -1.91, "Ga": -1.34}, "mean_basin_volumes_Å3": {"Sc": 11.7, "Rh": 26.8, "Ga": 24.5}}, "structure": {"cell": {"a": 4.709, "b": 14.117, "c": 6.609}, "sites": [["Sc", "4k", 0, 0, 0.2492], ["Sc", "8n", 0, 0.3358, 0.2452], ["Rh", "2b", 0.5, 0, 0], ["Ga", "2c", 0.5, 0, 0.5], ["Ga", "4i", 0, 0.1636, 0], ["Ga", "4j", 0, 0.17, 0.5]], "relaxed_in": "r²SCAN", "starting_structure": "a calculated one from the Alexandria database"}, "ground_state": {"method": "r²SCAN", "program": "our DFT code", "energy_above_hull_meV_per_atom": 41, "magnetic_order": "none"}, "run_times": {"this_property": ["Our DFT code, r²SCAN single point with Bader charges (12 atoms, 432 k-points): 18 s on 16 vCPUs (AMD EPYC)."]}}